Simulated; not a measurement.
{"formula": "MgHgTe2", "space_group": "Pmn2_1", "property": "orbital make-up of the electronic states", "method": {"name": "r²SCAN+rVV10, with Löwdin's projections of the states", "program": "our DFT code", "known_error": "In our tests on 61 crystals, our DFT code and VASP agreed within 0.05 eV on a centre and 1 point on a share nine times in ten, but another choice of orbitals often changes a share by 10 to 60% of itself, and typically moves a centre by 0.1 eV, or by 0.3 for an early metal's d and 0.7 for a metal's p."}, "notes": ["Our DFT code projects the states on free atoms' orbitals, made orthogonal by Löwdin's method, and our own script averages over energy, so counts and shares are approximate.", "A shell's centre is the mean energy of the middle 80% of its filled states, over all its element's atoms, and its marks are the means around their 10% and 90% points. Its count includes its share of the bonds, so a formally empty shell has one too.", "Energies are from the valence-band top, and states are counted down to −17 eV. A shell may have gaps between its marks, so its centre is a mean and needn't be a level. Weight in a distant band can pull a mark far out, and the centre too.", "The shares of the highest filled and the lowest empty state are means over any states that are degenerate with them. Those within 0.3 eV can differ, since a flatter band nearby can outweigh that state.", "These states are calculated without spin–orbit coupling, which would split Hg 5d and Te 5p.", "The remaining notes are on the crystal's structure and ground state.", "Without spin–orbit coupling, a narrow gap in r²SCAN+rVV10 of a compound of Sb, Te, Hg or Tl can be too wide as well as too narrow.", "With spin–orbit coupling a gap in r²SCAN+rVV10 is usually too narrow, so it needn't be nearer the real one than the gap without."], "caution": "Some of these results are doubtful; see the notes after them.", "values": {"filled_shells": {"Hg 5d": {"electrons_per_atom": 10.0, "centre_eV": -6.69, "lower_mark_eV": -6.9, "upper_mark_eV": -6.0}, "Te 5s": {"electrons_per_atom": 1.9, "centre_eV": -10.87, "lower_mark_eV": -11.3, "upper_mark_eV": -8.3}, "Te 5p": {"electrons_per_atom": 5.1, "centre_eV": -2.03, "lower_mark_eV": -4.6, "upper_mark_eV": -0.8}}, "shares_within_0.3_eV_of_the_valence_band_top_percent": {"Te 5p": 90, "Hg 5d": 7, "the rest": 4}, "shares_within_0.3_eV_of_the_conduction_band_bottom_percent": {"Te 5p": 23, "Te 5s": 20, "the rest": 56}, "shares_of_the_highest_filled_state_percent": {"Te 5p": 89, "Hg 5d": 8, "the rest": 3}, "shares_of_the_lowest_empty_state_percent": {"Te 5s": 24, "Te 5p": 14, "the rest": 62}}, "structure": {"cell": {"a": 4.598, "b": 9.135, "c": 6.483}, "sites": [["Mg", "2a", 0, 0.1231, 0], ["Hg", "2a", 0, 0.6255, 0.0043], ["Te", "2a", 0, 0.3714, 0.2505], ["Te", "2a", 0, 0.8793, 0.2586]], "relaxed_in": "r²SCAN+rVV10", "starting_structure": "a calculated one from the Alexandria database"}, "ground_state": {"method": "r²SCAN+rVV10", "program": "our DFT code", "energy_above_hull_meV_per_atom": 12, "magnetic_order": "none"}, "notes_on_the_results": {"notes": ["At the conduction-band bottom the band is so light that few k-points lie near it, so the shares within 0.3 eV of it may be off by 10 points.", "The rest of the states lies in shells that aren't named, such as most elements' outer s, or in no orbital, as between the atoms. At the conduction-band bottom it is so large that the named shells are a poor description. Most metals' empty p shells aren't projected on, so their neighbours' counts and shares take in part of that weight."]}, "run_times": {"this_property": ["Our DFT code, r²SCAN+rVV10 single point with density of states (8 atoms, 140 k-points, 648-point k-mesh for the density of states): 28 s on 16 vCPUs (AMD EPYC)."]}}